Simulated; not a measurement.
{"property": "formation energy and charge levels of a defect in a 2D semiconductor or insulator", "host": "monolayer SnSe₂ (1T)", "formula": "SnSe2", "defect": "N on a site of Se", "symbol": "N_Se", "series": ["Atoms on a site of Se, in monolayer SnSe₂, with what is put in changing", "Monolayers with N on the site of an anion, with the host changing"], "method": "Plane-wave PAW DFT in our DFT code, on a free-standing monolayer that repeats only in its plane, with no symmetry and no vibrations. r²SCAN+rVV10 made 73 rough relaxations in a cell of 36 sites at one k-point, from different sites, remade bonds, random moves and net spins, and from the lowest neutral shapes among 120 relaxations in the learned potential PET-MAD and in another. r²SCAN+rVV10 relaxed the lowest few at each charge in the main cell of 108 sites at Γ, and HSE06, which has no dispersion here, relaxed the lowest few of those, and each charge's shape at the next. r²SCAN+rVV10 also tried HSE06's lowest. rev-vdW-DF2 relaxed only r²SCAN+rVV10's lowest, or failing that HSE06's. Each of these three functionals has its own lattice, which is held. Forces were brought under 0.025 eV/Å. The charges from −2 to +2 were tried. The screened hybrid is a single point on HSE06's structure. It is r²SCAN with a share of exact exchange that follows the sheet's calculated screening, from 10% at short range to 100% at long range. Spin–orbit coupling is only in the values that name it, which are single points with any moment along the normal. Each listed charge's lowest state in the main cell was tested by our DFT code's search for lower electronic states. A charged cell is corrected to a lone defect by our own form of the dielectric-slab correction (after Komsa and others, Phys. Rev. X 4, 031044), with r²SCAN+rVV10's static polarisabilities and the far atoms' potentials.", "lab_check_and_known_error": "This kind missed its lab check for levels, sites and ionisation energies, and passed it for the type of doping. The levels were measured by tunnelling in Mo and W dichalcogenides on substrates, while these sheets are free, and are themselves uncertain by 0.1 to 0.35 eV. With spin–orbit shifts added, HSE06's one-electron levels missed 21 measured depths by 0.30 eV on average (14% of the gap, against a mark of 10%), mostly by being shallower, and ordered 87% of clearly different pairs rightly. Its charge transition levels missed 12 by 0.29 eV (15%), the screened hybrid's by 0.27 (14%), and both ordered only 55% rightly. HSE06 had the measured type of doping in 24 of 26 cases, and the site, shape or spin in 10 of 14, some of them measured on thicker crystals, and two hosts' ionisation energies missed by 3% on average. Before doubtful measurements were set aside those were 25 of 29, 10 of 15 and, for three hosts, 6%. No formation energy was checked against a measurement. In r²SCAN+rVV10, and mostly in Mo and W dichalcogenides, a cell about twice as large moved formation energies and levels by 0.02 eV on average (under 1% of the mean energy or gap), though a shallow carrier's can move by 0.2. In that functional VASP repeated 49 formation energies to 0.02 eV on average (0.7% of their mean size), and 99 levels to under 0.01 eV (0.3% of the gap). In 59 cases from across this kind, a search with three times the starts found an HSE06 state that was over 0.1 eV lower (4% of a typical gap) at 10 of 195 charges, by up to 0.85 eV, though at none in a Mo or W dichalcogenide.", "definitions": "A defect counts as named while its guests stay near their sites and no other atom leaves its own by most of a bond. Other defects of the same atoms, such as swaps, weren't searched in full. Charge transition levels are thermodynamic, between the lowest shapes and spins found at each charge, and include the weakly screened energy of charging a sheet in vacuum. Of the band gaps, only the screened hybrid's and G₀W₀'s have that energy too, so a level just beyond another method's edge (a negative depth) can be inside a free sheet's gap. The screened hybrid's depths can be a few tenths of an eV too large, as its gap is mostly wider than G₀W₀'s and lacks spin–orbit coupling. A substrate or a dielectric would narrow the gap, and make donors and acceptors shallower. A carrier spreads over the cell if its mean weight on the outer half of the atoms is over 60% of that on all. A charge that is only such a carrier isn't counted, and a method that doesn't hold a charge has no value for its levels. A defect that is positive at mid-gap acts as a donor, and one that is negative as an acceptor, while a neutral one may still be a deep trap. There two charges are given where a level lies within 0.1 eV, and a neutral defect's spread carrier counts as given up. The screening length is 2π times the in-plane polarisability. One-electron levels are Kohn–Sham eigenvalues above that method's valence band, aligned by the far atoms with no charge correction. They're among the ten bands on either side of the last filled one, less those that spread over the cell. Without spin or spin–orbit coupling each holds two electrons. HSE06's solid reservoirs have r²SCAN+rVV10's cells, which are scaled to its own minimum unless they hold layers, chains or molecules. In a limit that is rich in one of the host's elements, the monolayer sets the other's, and no further compound is considered. A method in which the monolayer is unstable against its elements has no such limits. Heights count from the bent sheet, and nearest atoms are in Å from the defect's middle, with z along the normal. Moments are Hirshfeld's. A small v is a vacancy.", "notes": ["At the charge -2, r²SCAN+rVV10 didn't hold a further electron at the defect.", "In the screened hybrid the charge +2 isn't listed as stable, since it's the lowest only at Fermi levels where the perfect sheet itself traps carriers, or within 0.05 eV of those."], "host_values": {"lattice_constants_Å": {"HSE06": [3.823], "r²SCAN+rVV10": [3.815], "rev-vdW-DF2": [3.848]}, "bonds_in_HSE06_Å": {"Sn–Se": [2.7]}, "band_gap_eV": {"HSE06": 1.52, "screened hybrid": 2.36, "r²SCAN+rVV10": 1.1, "rev-vdW-DF2": 0.71, "r²SCAN+rVV10 with spin–orbit coupling": 1.08, "G₀W₀ from r²SCAN, on HSE06's structure": 2.19}, "valence_band_from_the_vacuum_eV": {"HSE06": -6.58, "screened hybrid": -7.05, "r²SCAN+rVV10": -6.34, "rev-vdW-DF2": -6.17, "r²SCAN+rVV10 with spin–orbit coupling": -6.29}, "static_screening_length_in_r²SCAN+rVV10_Å": 57.8, "carriers_trapped_by_the_perfect_sheet": {"about": "In the same cells and methods, the sheet with no defect was searched for a pair of holes or of electrons that traps itself, from joined atoms and broken bonds, and in HSE06 for a single carrier, from a few distortions. A positive depth means that they are lower trapped than in the band, and a negative one that the state is metastable. No barrier to trapping was calculated, and none of this was checked against a measurement.", "states": [{"carriers": "two holes", "structure_in_HSE06": "Of the host's atoms, these have drawn together: Se–Se from 3.82 to 2.39 Å. Of the host's atoms, these have drawn apart: Se–Sn from 2.70 to 3.85 Å (×2). The sheet bends by 0.2 Å across the cell.", "transition": "(+2/0)", "above_the_valence_band_eV": {"HSE06": -0.08, "screened hybrid": 0.24, "r²SCAN+rVV10": -0.44}}]}, "formation_energy_eV_per_formula_unit": {"HSE06": -1.22, "r²SCAN+rVV10": -1.11, "rev-vdW-DF2": -0.81}}, "formation_energy_when_neutral_eV": {"from N₂ gas and solid Se (P3_121)": {"HSE06": 3.05, "r²SCAN+rVV10": 2.7, "rev-vdW-DF2": 2.7}, "on the two limits": "They are lower bounds, since a guest's own compounds with the host's elements may form first, which can raise them by several eV.", "Sn-rich, with N from N₂ gas": {"HSE06": 2.44, "r²SCAN+rVV10": 2.14, "rev-vdW-DF2": 2.29}, "Se-rich, with N from N₂ gas": {"HSE06": 3.05, "r²SCAN+rVV10": 2.7, "rev-vdW-DF2": 2.7}}, "charge_with_the_Fermi_level_at_mid_gap": {"HSE06": "+1", "screened hybrid": "+1 or 0", "r²SCAN+rVV10": "0", "rev-vdW-DF2": "+1"}, "charges_stable_within_the_gap": {"HSE06": [1, 0, -1], "screened hybrid": [1, 0, -1]}, "charge_transition_levels": [{"transition": "(+2/+1)", "from_the_vacuum_eV": {"HSE06": -6.96, "screened hybrid": -7.02, "r²SCAN+rVV10": -6.99, "rev-vdW-DF2": -6.99, "r²SCAN+rVV10 with spin–orbit coupling": -6.97}, "above_the_valence_band_eV": {"HSE06": -0.38, "screened hybrid": 0.03, "r²SCAN+rVV10": -0.65, "rev-vdW-DF2": -0.81, "r²SCAN+rVV10 with spin–orbit coupling": -0.68}, "below_the_conduction_band_eV": {"HSE06": 1.91, "screened hybrid": 2.33, "r²SCAN+rVV10": 1.76, "rev-vdW-DF2": 1.53, "r²SCAN+rVV10 with spin–orbit coupling": 1.75}, "notes_on_the_results": {"caution": ["In HSE06 and the screened hybrid the perfect sheet's own level for trapped holes is deeper than this one or within 0.2 eV of it, so in this step the defect holds them little better, if at all."]}}, {"transition": "(+1/0)", "from_the_vacuum_eV": {"HSE06": -5.69, "screened hybrid": -5.96, "r²SCAN+rVV10": -5.96, "rev-vdW-DF2": -5.51, "r²SCAN+rVV10 with spin–orbit coupling": -5.95}, "above_the_valence_band_eV": {"HSE06": 0.89, "screened hybrid": 1.09, "r²SCAN+rVV10": 0.38, "rev-vdW-DF2": 0.66, "r²SCAN+rVV10 with spin–orbit coupling": 0.34}, "below_the_conduction_band_eV": {"HSE06": 0.63, "screened hybrid": 1.27, "r²SCAN+rVV10": 0.72, "rev-vdW-DF2": 0.05, "r²SCAN+rVV10 with spin–orbit coupling": 0.74}}, {"transition": "(0/-1)", "from_the_vacuum_eV": {"HSE06": -5.58, "screened hybrid": -5.59, "r²SCAN+rVV10": -5.57, "rev-vdW-DF2": -5.69, "r²SCAN+rVV10 with spin–orbit coupling": -5.57}, "above_the_valence_band_eV": {"HSE06": 1.0, "screened hybrid": 1.45, "r²SCAN+rVV10": 0.76, "rev-vdW-DF2": 0.49, "r²SCAN+rVV10 with spin–orbit coupling": 0.72}, "below_the_conduction_band_eV": {"HSE06": 0.52, "screened hybrid": 0.91, "r²SCAN+rVV10": 0.34, "rev-vdW-DF2": 0.23, "r²SCAN+rVV10 with spin–orbit coupling": 0.35}}], "agreement_of_the_methods": "HSE06, r²SCAN+rVV10 and rev-vdW-DF2 agree on the sign of the formation energy from the elements, and span 0.35 eV, or 11% of the largest. HSE06, screened hybrid, r²SCAN+rVV10 and rev-vdW-DF2 disagree on its charge at mid-gap, though a level lies close to there. From the vacuum, the 4 functionals' (+2/+1) levels span 0.06 eV, or 4% of HSE06's gap. From the vacuum, the 4 functionals' (+1/0) levels span 0.45 eV, or 30% of HSE06's gap. From the vacuum, the 4 functionals' (0/-1) levels span 0.12 eV, or 8% of HSE06's gap.", "states": [{"charge": 2, "method": "HSE06", "net_spin_μB": 1, "structure": "One N lies 0.64 Å from the sheet's middle plane, with 1 Se at 1.79 Å and 2 Sn at 2.16 Å. A site of Se is empty, and around it Sn–Sn is 4.12 and 4.20 (×2) Å, against 3.82 Å in the perfect sheet. Of the host's atoms, these have drawn apart: Se–Sn from 2.70 to 3.18 Å and Se–Sn from 2.70 to 3.19 Å. The sheet bends by 0.2 Å across the cell.", "largest_moments_μB": ["N 0.41", "Se 0.31", "Se 0.06", "Se 0.06"], "Bader_charges_e": ["N -1.23"], "one_electron_levels_in_the_gap_eV": {"HSE06": ["0.03: down, filled, 86% on Se, 9% on Sn, 5% on N", "1.07: down, empty, 57% on Se, 22% on N, 21% on Sn"], "r²SCAN+rVV10 with spin–orbit coupling": ["0.00: filled", "0.47: empty"]}, "charge_correction_eV": 2.21, "nearest_atoms": ["N 0.61 -0.35 -0.77", "Se 1.67 -0.95 -2.09", "Sn -0.66 -1.99 -0.17", "Sn 1.39 1.57 -0.18", "Sn -2.79 1.61 -0.38", "Se -2.54 -0.72 -1.63", "Se -0.65 2.56 -1.63", "Sn 3.42 -1.98 0.01", "Se 3.15 0.31 1.39", "Se 1.32 -2.89 1.40", "Se -2.47 -2.84 1.51", "Se 1.23 3.56 1.51", "Se -2.56 3.57 1.42", "Se -4.37 0.43 1.42", "Se -0.57 -4.06 -1.71", "Se 3.23 2.53 -1.71"]}, {"charge": 1, "method": "HSE06", "net_spin_μB": 0, "structure": "One N lies 2.26 Å inwards and 1.20 Å sideways from a site of Se, with 1 Se at 1.85 Å and 2 Sn at 2.12 Å. From it, that site's other neighbours are 1 Sn at 3.74 Å. The sheet bends by 0.2 Å across the cell.", "Bader_charges_e": ["N -1.30"], "one_electron_levels_in_the_gap_eV": {"HSE06": ["0.06: filled, 85% on Se, 9% on Sn, 5% on N"], "r²SCAN+rVV10 with spin–orbit coupling": ["0.08 (×2): filled"]}, "charge_correction_eV": 0.56, "nearest_atoms": ["N 0.52 -0.30 -0.85", "Se 1.78 -1.03 -1.99", "Sn -0.53 -1.99 -0.14", "Sn 1.46 1.46 -0.15", "Se -2.49 -0.77 -1.64", "Se -0.58 2.54 -1.64", "Sn -2.70 1.56 -0.42", "Sn 3.43 -1.98 -0.20", "Se 3.28 0.25 1.38", "Se 1.42 -2.97 1.38", "Se -2.38 -2.88 1.51", "Se 1.30 3.50 1.50", "Se -2.49 3.52 1.41", "Se -4.29 0.40 1.41", "Se -0.50 -4.07 -1.70", "Se 3.27 2.47 -1.70"]}, {"charge": 0, "method": "HSE06", "net_spin_μB": 1, "structure": "One N lies 0.92 Å inwards from a site of Se, with 3 Sn at 2.22 Å.", "largest_moments_μB": ["N 0.80"], "Bader_charges_e": ["N -1.09"], "one_electron_levels_in_the_gap_eV": {"HSE06": [], "r²SCAN+rVV10 with spin–orbit coupling": ["0.93: empty"]}, "nearest_atoms": ["N 0.00 0.00 0.52", "Sn 0.00 -2.11 -0.17", "Sn 1.82 1.05 -0.18", "Sn -1.82 1.05 -0.17", "Se 0.00 2.27 -1.76", "Se -1.97 -1.14 -1.76", "Se 1.97 -1.14 -1.76", "Se 1.85 3.21 1.45", "Se -1.86 -3.21 1.46", "Se 1.87 -3.21 1.45", "Se 3.71 -0.01 1.45", "Se -1.85 3.22 1.45", "Se -3.71 -0.01 1.45"], "next_states_found": [{"higher_by_eV": {"HSE06": 0.31}, "net_spin_μB": 1, "structure": "One N lies 2.25 Å inwards and 1.19 Å sideways from a site of Se, with 1 Se at 1.85 Å and 2 Sn at 2.12 Å. From it, that site's other neighbours are 1 Sn at 3.73 Å. The sheet bends by 0.2 Å across the cell."}]}, {"charge": -1, "method": "HSE06", "net_spin_μB": 0, "structure": "One N lies 0.85 Å inwards from a site of Se, with 3 Sn at 2.11 Å.", "Bader_charges_e": ["N -1.46"], "one_electron_levels_in_the_gap_eV": {"HSE06": [], "r²SCAN+rVV10 with spin–orbit coupling": ["0.20 (×2): filled"]}, "charge_correction_eV": 0.56, "nearest_atoms": ["N 0.00 0.00 0.58", "Sn -1.71 0.99 -0.16", "Sn 0.00 -1.97 -0.16", "Sn 1.71 0.99 -0.16", "Se 2.01 -1.16 -1.81", "Se 0.00 2.33 -1.81", "Se -2.01 -1.16 -1.81", "Se -1.84 3.22 1.44", "Se 1.87 -3.20 1.44", "Se 3.71 -0.02 1.44", "Se 1.84 3.22 1.44", "Se -3.71 -0.02 1.44", "Se -1.87 -3.21 1.44"]}], "lowest_neutral_shapes_of_the_search": [{"method": "r²SCAN+rVV10, roughly, in the small cell", "above_the_lowest_eV": 0.0, "net_spin_μB": 1, "structure": "One N lies 0.91 Å inwards from a site of Se, with 3 Sn at 2.22 Å."}, {"method": "r²SCAN+rVV10, roughly, in the small cell", "above_the_lowest_eV": 0.9, "net_spin_μB": 1, "structure": "One N lies 2.12 Å inwards and 1.10 Å sideways from a site of Se, with 1 Se at 1.87 Å and 2 Sn at 2.12 Å. From it, that site's other neighbours are 1 Sn at 3.53 Å."}, {"method": "r²SCAN+rVV10, roughly, in the small cell", "above_the_lowest_eV": 1.35, "net_spin_μB": 1, "structure": "One Se lies 0.29 Å outwards and 1.18 Å sideways from a site of Se, with 1 N at 1.87 Å and 2 Sn at 2.73 and 2.95 Å. From it, that site's other neighbours are 1 Sn at 4.10 Å. One N lies 0.55 Å inwards and 1.06 Å sideways from a site of Se, with 1 Se at 1.87 Å and 2 Sn at 2.12 and 2.24 Å. From it, that site's other neighbours are 1 Sn at 3.42 Å. Those two sites are 3.82 Å apart, in one plane of atoms. The sheet bends by 0.2 Å across the cell."}], "run_times": ["r²SCAN+rVV10 single point in our DFT code (36 atoms): 18 s on 4 vCPUs (AMD EPYC).", "r²SCAN+rVV10 rough relaxations of the search, up to eight in turn, in our DFT code, 13 runs (36 atoms): 78 to 2,583 s each on 4 vCPUs (AMD EPYC, Intel Xeon).", "relaxations with a learned potential, and not DFT (36 atoms): 10 s on one shared H100.", "relaxations with the learned potential PET-MAD, and not DFT (36 atoms): 86 s on 16 vCPUs (AMD EPYC).", "r²SCAN+rVV10 single point in our DFT code, 6 runs (108 atoms): 64 to 331 s each on 16 vCPUs (AMD EPYC, Intel Xeon).", "r²SCAN+rVV10 relaxation in our DFT code, 8 runs (108 atoms): 118 to 532 s each on 16 vCPUs (AMD EPYC).", "HSE06 single point in our DFT code (108 atoms): 17 s on one H200.", "HSE06 relaxation in our DFT code (108 atoms): 3,118 s on 16 vCPUs (Intel Xeon).", "HSE06 relaxation in our DFT code, 7 runs (108 atoms): 16 to 33 s each on one H200.", "HSE06 relaxation in our DFT code, 3 runs (108 atoms): 27 to 71 s each on one H100.", "HSE06 search for a lower electronic state in our DFT code, 2 runs (108 atoms): 57 to 59 s each on one H100.", "r²SCAN+rVV10 search for a lower electronic state in our DFT code, 4 runs (108 atoms): 179 to 448 s each on 16 vCPUs (AMD EPYC).", "screened hybrid single point in our DFT code (108 atoms): 58 s on one H200.", "screened hybrid single point with a search for a lower electronic state in our DFT code (108 atoms): 172 s on one H100.", "rev-vdW-DF2 single point in our DFT code (108 atoms): 41 s on 16 vCPUs (AMD EPYC).", "rev-vdW-DF2 relaxation with a search for a lower electronic state in our DFT code, 4 runs (108 atoms): 116 to 643 s each on 16 vCPUs (AMD EPYC, Intel Xeon).", "r²SCAN+rVV10 spin–orbit single point in our DFT code (108 atoms): 20 s on one H200.", "r²SCAN+rVV10 spin–orbit single point with a search for a lower electronic state in our DFT code (108 atoms): 58 s on one H100.", "screened hybrid single point with a search for a lower electronic state in our DFT code, 3 runs (108 atoms): 64 to 140 s each on one H200.", "r²SCAN+rVV10 spin–orbit single point with a search for a lower electronic state in our DFT code, 3 runs (108 atoms): 20 to 44 s each on one H200.", "HSE06 search for a lower electronic state in our DFT code, 2 runs (108 atoms): 52 to 57 s each on one H200."]}